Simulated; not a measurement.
{"formula": "NiCo3O8", "space_group": "Cmc2_1", "property": "band gap", "method": {"name": "HSE06, without phonons or spin–orbit coupling", "program": "dft", "known_error": "In our tests on 44 magnetic insulators of 3d metals, HSE06 missed the measured gap, mostly an edge of absorption, by 0.7 eV on average, and was usually too wide."}, "notes": ["Whether the gap is direct is judged in the zone of the magnetic cell, which is twice as large as the crystal's primitive cell and folds its bands.", "If this gap lies between the filled and the empty d levels of Ni, HSE06 may overstate it, since in pyrite it sets such levels over 1 eV farther apart than GW does (Zhang and Jiang, 2021, Front. Chem. 9, 747972).", "The remaining notes are on the crystal's structure and ground state.", "r²SCAN+U can choose the wrong magnetic order, or give one to a crystal that really has none.", "With a U, an order of the d orbitals can distort a crystal far more than it really does."], "caution": "The crystal's structure or ground state is in some doubt; see the notes after the results.", "values": {"band_gap_eV": 1.89, "gap_type": "direct", "least_direct_gap_eV": 1.89, "sizes_of_the_largest_moments_within_atomic_spheres_μB": {"Co": 0.98, "Ni": 0.23, "O": 0.14}}, "structure": {"cell": {"a": 5.565, "b": 9.576, "c": 8.446}, "sites": [["Ni", "4a", 0, 0.1643, 0], ["Co", "4a", 0, 0.3298, 0.2723], ["Co", "8b", 0.2494, 0.0827, 0.2764], ["O", "4a", 0, 0.0192, 0.1452], ["O", "4a", 0, 0.1678, 0.387], ["O", "4a", 0, 0.3318, 0.8779], ["O", "4a", 0, 0.4975, 0.1635], ["O", "8b", 0.2211, 0.2386, 0.1416], ["O", "8b", 0.2475, 0.4195, 0.3826]], "relaxed_in": "r²SCAN+U (U = 2.4 eV on Ni and 2.3 eV on Co)", "starting_structure": "a calculated one from the Materials Project"}, "ground_state": {"method": "r²SCAN+U", "program": "dft", "energy_above_hull_meV_per_atom": 199, "band_gap_eV": 0.84, "magnetic_order": "antiferromagnetic"}, "notes_on_the_results": {"notes": ["The remaining notes are on the crystal's structure and ground state.", "The crystal's structure is within 0.1 Å of space group P6_3mc.", "The crystal's relaxation began in space group P6_3mc with 24 atoms in the primitive cell, and didn't keep that symmetry.", "Another structure of this formula, one from the Materials Project in space group R-3m, lies 23 meV per atom below the crystal."]}, "run_times": {"this_property": ["HSE06 single point with band energies (48 atoms, 16 k-points, bands at 1 k-point, spin-polarised): 2.2 min on 32 vCPUs (Intel Xeon)."]}}